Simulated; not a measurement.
{"formula": "Zr2Cu2In", "space_group": "P4_2/mnm", "property": "Bader charges", "method": {"name": "r²SCAN, with Bader's analysis of the density", "program": "our DFT code", "known_error": "In our tests on over 100 crystals, our DFT code's and VASP's mean charges of an element differed by 0.01 e in the median, and by about 0.3 e at most, in perchlorates, where our DFT code's match a calculation with all the electrons."}, "notes": ["A Bader charge is not an oxidation state: in a salt it's usually smaller, and in an alloy it also counts how the atoms share the space.", "Our own script averages the atoms' charges, and gives any maximum of the density on a bond between two like atoms of a non-metal or metalloid to those atoms.", "Electrons between the atoms, as in an electride, count as an atom's unless the density has a maximum there."], "caution": "The crystal's structure or ground state is in some doubt; see the notes after the results.", "structure": {"cell": {"a": 7.221, "c": 6.842}, "sites": [["Zr", "4f", 0.1512, 0.1512, 0], ["Zr", "4g", 0.3079, 0.6921, 0], ["Cu", "8j", 0.3772, 0.3772, 0.2019], ["In", "4d", 0, 0.5, 0.25]], "relaxed_in": "r²SCAN", "starting_structure": "a calculated one from the Open Quantum Materials Database"}, "values": {"mean_charges_e": {"Zr": 1.36, "Cu": -1.09, "In": -0.54}, "mean_basin_volumes_Å3": {"Zr": 15.5, "Cu": 17.3, "In": 23.5}}, "ground_state": {"method": "r²SCAN", "program": "our DFT code", "energy_above_hull_meV_per_atom": 0, "magnetic_order": "ferromagnetic", "kind_of_order_is_decided_in_this_method": false}, "notes_on_the_results": {"notes": ["The remaining notes are on the crystal's structure and ground state.", "The magnetic order is undecided, since the lowest states are too close to rank with confidence. DFT often gives a metal weak moments that the real one lacks, so this one's may not be real."]}, "run_times": {"this_property": ["Our DFT code, r²SCAN single point with Bader charges (20 atoms, 256 k-points, spin-polarised): 54 s on 16 vCPUs (AMD EPYC)."]}}